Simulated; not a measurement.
{"formula": "ThSiO4", "space_group": "I4_1/amd", "property": "lattice thermal conductivity", "of": {"temperature_K": 300}, "method": {"name": "the phonons' Boltzmann equation with three-phonon, four-phonon and isotope scattering, and wave-like tunnelling between branches, on forces from r²SCAN", "program": "The DFT code, phono3py 4.13 and FourPhonon 1.3, with our own scripts for the force constants", "known_error": "In our test of r²SCAN near 300 K on 44 crystals that are bonded in three dimensions, it lay typically 13% above single crystals' measured values and 50% above polycrystals', and one in ten was off by a factor of 2."}, "notes": ["The crystal is taken as perfectly ordered, and any mixing of its elements on one kind of site, as in a solid solution, would usually lower the conductivity, and greatly if their masses differ widely.", "The conductivity is a mean over directions, for the perfect lattice as it is at 0 K, whether or not that survives to this temperature.", "The force constants were fitted to the forces in 76 randomly displaced supercells, with Born charges found by perturbation theory with r²SCAN.", "The strongest bonds set the cubic forces' share, which says little of a loosely held atom.", "The carriers' medians are weighted by the heat that each mode carries, and that of the free path needn't be the product of the other two. These medians follow whichever modes still carry the heat, so more scattering can raise them.", "Branches are counted from the lowest at each wavevector.", "The phonons' mesh has 686 wavevectors, and a listed mode's share of the heat is that of all its equivalent wavevectors together. The modes nearest Γ also stand for the longer waves that the mesh misses, so their shares, and those of the lowest frequencies, depend on the mesh.", "Tunnelling between branches is in the conductivity, and is left out of the shares of the heat and of the medians.", "The grains' walls are taken to scatter every phonon. The values by axis within one grain have the bulk crystal's tunnelling.", "Wavevectors q are in the reciprocal axes of the conventional cell.", "The vibrations are calculated without spin–orbit coupling, which can shift them with such heavy atoms.", "The remaining notes are on the crystal's structure and ground state.", "The gap in r²SCAN is typically 20 to 30% too narrow, by our tests."], "values": {"conductivity_W_per_m_K": 15, "conductivity_by_axis_W_per_m_K": {"a": 14, "b": 14, "c": 18}, "isotopically_pure_conductivity_W_per_m_K": 15, "conductivity_in_100_nm_grains_W_per_m_K": 8.2, "conductivity_by_axis_within_one_100_nm_grain_W_per_m_K": {"a": 7.8, "b": 7.8, "c": 9.1}, "frequency_below_which_heat_is_carried_in_100_nm_grains_cm-1": {"50%": 79, "90%": 300}, "percent_of_heat_by_the_lowest_three_branches_in_100_nm_grains": 65, "lattice_thermal_diffusivity_mm2_per_s": 7.1, "isochoric_heat_capacity_MJ_per_m3_K": 2.16, "heat_carriers": {"median_free_path_nm": 92, "median_speed_km_per_s": 3.1, "median_lifetime_ps": 26, "percent_of_heat_capacity_that_carries_half_the_heat": 1.2}, "frequency_below_which_heat_is_carried_cm-1": {"50%": 60, "90%": 162}, "percent_of_heat_by_frequency_cm-1": {"0 to 50": 33, "50 to 100": 43, "100 to 150": 12, "150 to 200": 5, "200 to 250": 1, "250 to 300": 1, "300 to 350": 2, "over 350": 4}, "percent_of_heat_by_branch": {"1": 35, "2": 24, "3": 21, "4": 4, "5": 3, "6": 2, "7 to 36": 11}, "modes_that_carry_the_most_heat": [{"branch": 3, "at": "q = (1/7, 0, 1/7)", "equivalent_wavevectors": 8, "frequency_cm-1": 67, "speed_km_per_s": 6.4, "lifetime_ps": 38, "percent_of_heat": 5.1}, {"branch": 3, "at": "q = (0, 0, 1/7)", "equivalent_wavevectors": 2, "frequency_cm-1": 58, "speed_km_per_s": 7.4, "lifetime_ps": 62, "percent_of_heat": 3.4}, {"branch": 1, "at": "q = (1/7, 0, 1/7)", "equivalent_wavevectors": 8, "frequency_cm-1": 25, "speed_km_per_s": 2.8, "lifetime_ps": 120, "percent_of_heat": 3.1}, {"branch": 3, "at": "q = (1/7, 0, 0)", "equivalent_wavevectors": 4, "frequency_cm-1": 45, "speed_km_per_s": 6.5, "lifetime_ps": 42, "percent_of_heat": 3.0}, {"branch": 2, "at": "q = (1/7, 0, 0)", "equivalent_wavevectors": 4, "frequency_cm-1": 21, "speed_km_per_s": 3.1, "lifetime_ps": 170, "percent_of_heat": 2.8}, {"branch": 3, "at": "q = (1/7, 1/7, 1/7)", "equivalent_wavevectors": 8, "frequency_cm-1": 73, "speed_km_per_s": 5.9, "lifetime_ps": 26, "percent_of_heat": 2.6}, {"branch": 1, "at": "q = (2/7, 1/7, 1/7)", "equivalent_wavevectors": 16, "frequency_cm-1": 47, "speed_km_per_s": 3.8, "lifetime_ps": 37, "percent_of_heat": 2.4}, {"branch": 2, "at": "q = (2/7, 1/7, 0)", "equivalent_wavevectors": 8, "frequency_cm-1": 47, "speed_km_per_s": 5.6, "lifetime_ps": 30, "percent_of_heat": 2.2}], "heat_capacity_weighted_anharmonic_linewidth_percent_of_frequency": 0.93, "cubic_forces_at_classical_thermal_displacements_percent_of_harmonic": 13, "four_phonon_percent_of_heat_carrying_phonons_scattering": 4, "tunnelling_percent_of_conductivity": 2}, "structure": {"origin_choice": 2, "cell": {"a": 7.151, "c": 6.328}, "sites": [["Th", "4a", 0, 0.75, 0.125], ["Si", "4b", 0, 0.25, 0.375], ["O", "16h", 0, 0.0738, 0.2098]], "relaxed_in": "r²SCAN", "starting_structure": "a measured one from the Crystallography Open Database"}, "ground_state": {"method": "r²SCAN", "program": "dft", "energy_above_hull_meV_per_atom": 0, "magnetic_order": "none"}, "notes_on_the_results": {"notes": ["The conductivity would be 5% higher without four-phonon scattering, and 1% higher in the relaxation-time approximation.", "Our own correction for the longest sound waves, which phono3py's mesh samples poorly, gives 12% of the conductivity.", "Tunnelling isn't calculated again for the mean values without four-phonon scattering, with one isotope of each element and in grains, but is held at 0.30 W/(m K).", "By the fitted force constants, the lowest optical mode at Γ is 121 cm⁻¹, moving the atoms mostly along c, with 96% of its kinetic energy on Th; and the lowest mode of the waves that double the cell, at the zone-boundary point q = (0, 0, 1), is 42 cm⁻¹, moving the atoms mostly perpendicular to c, with 82% of its kinetic energy on Th and 12% on O.", "A separate calculation of its harmonic spectrum, by frozen waves, found no imaginary mode at its own wavevectors."]}, "run_times": {"this_property": ["Drawing of randomly displaced supercells: 1 s on 4 vCPUs (Intel Xeon).", "r²SCAN single point, 66 runs: from 8 s (36 atoms, 4 k-points) to 44 s (36 atoms, 12 k-points) on 4 vCPUs, summing to 17 min.", "r²SCAN single point, 14 runs (60 atoms): from 7 s (2×2×2 k-mesh) to 22 s (9 k-points) on 16 vCPUs, summing to 2.5 min.", "r²SCAN DFPT permittivity and Born charges with their ground state (12 atoms, 4×4×4 k-mesh, further k-points of its own for the field's response): 8 s on 4 vCPUs (AMD EPYC 9R45).", "phono3py and FourPhonon, phonon Boltzmann transport with three-phonon scattering and randomly sampled four-phonon processes, after a fit of force constants to given forces (12 atoms, 686 three-phonon q-points): 2.6 min on 16 vCPUs (Intel Xeon).", "Together these used 2.5 vCPU-hours."]}}